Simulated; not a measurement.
{"material": "amorphous Ge₄₇In₉S₃₀Te₁₄", "family": "selector and phase-change alloys", "design": {"base": "Ge", "second": "Te", "second_percent": 14, "third": "S", "third_percent": 30, "fourth": "In", "fourth_percent": 9}, "nominal_atomic_percent": {"Ge": 47.0, "In": 9.0, "S": 30.0, "Te": 14.0}, "method": "A learned potential (a NEP) cooled 6 melts of about 100 atoms (starting temperature 1200 K) at 0.7 K/ps, under 0.3 GPa, and another, PET-MAD, annealed them. r²SCAN+rVV10 then relaxed each glass's atoms and volume at 0 K. The melts were cooled under a load, which was chosen to bring six trial glasses near their measured densities. So fast a quench leaves more disorder than a real glass has, and the composition may really crystallise or unmix. The cells were relaxed in r²SCAN+rVV10 at one k-point, without spin, first by VASP and then more tightly by our DFT code, which moved a cell's atoms by up to 0.49 Å. The density, the neighbours, the spectrum and HSE06's levels are our DFT code's, of the cells as it left them. The moduli, the formation energy and any dielectric constant are VASP's, of the cells as VASP had left them. A cell counts as relaxed if no force is over 0.15 eV/Å. A learned potential proposes how the ions follow a strain or a field, and directions in which it slides are pinned. That can leave one cell's modulus a fifth too high. The moduli are Voigt's averages, an upper bound. Neighbours are counted within 0.4 Å of the sum of their covalent radii but not across four-membered rings, and their means are over the atoms. The mean bond length averages each kind of bond's median. The formation energy is from the elements' crystals and molecules, whose runs had their own cutoff and k-meshes, with no correction. The electrons' responses are plain r²SCAN's. The spectrum is our DFT code's, of independent electrons on a 2×2×2 mesh, with the empty bands raised by HSE06's shift. Tauc's line is fitted where α is 100,000 to 400,000 per cm. The index is at 1550 nm, from that spectrum alone. The index leaves out the defects' absorption, below the Tauc gap or under 0.25 eV in r²SCAN. A nearly gapless cell's index can be a fifth from the others'. In plain r²SCAN the mean gap of the cells is 0.55 eV at Γ, but 0.30 eV on the spectrum's mesh, so a gap at Γ can overstate a cell's band gap.", "check_against_measurements": {"summary": "Against measurements on chalcogenide films and glasses, this method's mean error, and its root-mean-square error in a change, were: density 3% low and 4% (32 cases, and 1 with no value); Young's modulus 14% low and 20% (32 cases); index 7% high and 11% (18 cases); dielectric constant κ 4% high and 24% (8 cases, and 2 with no value); Tauc gap 22% low and 29% (27 cases). Over amorphous materials of all sorts, they were 1% high and 2% for 50 bond lengths, and 1% high and 13% for 53 coordination numbers. Between like materials the Tauc gap did no better than predicting no change. There were too few cases to judge dielectric constant κ. No formation energy or thermal conductivity was compared. The check didn't have our DFT code's relaxation, spectra and levels, so the errors with those are untested.", "properties": {"density": {"bar": "met", "least_change_taken_as_resolved": "10%"}, "Young's modulus": {"bar": "missed, with an error in a change of 20%, against a bar of 13% and 44% for predicting no change", "least_change_taken_as_resolved": "22%"}, "refractive index": {"bar": "missed, with an error in a change of 11%, against a bar of 3.5% and 22% for predicting no change", "least_change_taken_as_resolved": "13%"}, "mean bond length": {"bar": "missed, with an error in a change of 2.7% among films, against a bar of 2% and 22% for predicting no change", "least_change_taken_as_resolved": "4%"}, "mean coordination number": {"bar": "missed, with an error in a change of 13% (15% among films), against a bar of 10% and 69% for predicting no change", "least_change_taken_as_resolved": "17%"}}, "failed": {"Tauc gap, between like materials": "an error in a change of 29%, against a bar of 9% and 24% for predicting no change"}}, "density_g_per_cm3": {"mean": 4.696, "standard_error": 0.03, "cells": 6}, "youngs_modulus_gpa": null, "refractive_index": null, "static_dielectric_constant": {"mean": 25.515, "standard_error": 0.582, "cells": 2}, "tauc_gap_ev": {"mean": 0.525, "standard_error": 0.045, "cells": 6}, "mean_coordination": {"mean": 3.207, "standard_error": 0.036, "cells": 6}, "mean_bond_length_angstrom": {"mean": 2.531, "standard_error": 0.008, "cells": 6}, "formation_energy_ev_per_atom": {"mean": -0.113, "standard_error": 0.004, "cells": 6}, "reuss_lower_bound_on_youngs_modulus_gpa": null, "neighbours": {"Ge": {"Ge": {"number": 1.652, "median_distance_angstrom": 2.531}, "In": {"number": 0.113, "median_distance_angstrom": 2.745}, "S": {"number": 1.255, "median_distance_angstrom": 2.342}, "Te": {"number": 0.635, "median_distance_angstrom": 2.72}}, "In": {"Ge": {"number": 0.593, "median_distance_angstrom": 2.745}, "S": {"number": 2.111, "median_distance_angstrom": 2.598}, "Te": {"number": 0.907, "median_distance_angstrom": 2.901}}, "S": {"Ge": {"number": 1.967, "median_distance_angstrom": 2.342}, "In": {"number": 0.633, "median_distance_angstrom": 2.598}}, "Te": {"Ge": {"number": 2.131, "median_distance_angstrom": 2.72}, "In": {"number": 0.583, "median_distance_angstrom": 2.901}, "Te": {"number": 0.024, "median_distance_angstrom": 2.771}}}, "spectrum": {"note": "Near and below the gap it includes the defect states that so fast a quench leaves. There one cell's transition can dominate, and so coarse a mesh can exaggerate it. Points that those lowest transitions dominate are left out.", "photon_energy_ev": [1.0, 1.5, 2.0, 2.5, 3.0, 3.5], "epsilon_2": [5.158, 8.593, 10.077, 11.275, 11.97, 12.552]}, "each_cells_hse06_gap_between_levels_at_gamma_ev": [0.872, 0.902, 0.688, 0.606, 1.006, 0.667], "hse06_shift_of_the_spectrum_ev": 0.29, "each_cells_refractive_index": [4.101, 4.226, 4.096, null, 4.071, 4.055], "notes_on_the_results": {"why_null": "Values of refractive_index and each_cells_refractive_index that aren't known to be sound are left out. Values of youngs_modulus_gpa and reuss_lower_bound_on_youngs_modulus_gpa that aren't known to be sound are left out.", "remarks": ["Cell 3 gave no response to a field. The electrons didn't reach self-consistency.", "Cell 4 gave no response to a field. As VASP had left it, its gap in r²SCAN is under 0.25 eV on the spectrum's finer mesh, which is too narrow for a finite field, and its response is left out.", "HSE06's highest filled and lowest empty levels at Γ may be a defect's.", "HSE06's shift is how much further apart it puts the six levels on each side of the gap, on average, than r²SCAN does.", "Tauc's line is fitted to the cells' mean r²SCAN spectrum of independent electrons, raised by HSE06's shift, where α is 100,000 to 400,000 cm⁻¹.", "The cells that have a spectrum have a mean density of 4.696 g/cm³."]}, "run_times": ["melt and quench on a learned NEP in LAMMPS, and an anneal on PET-MAD-S 1.6, 6 runs (97 to 103 atoms): 1,291 to 1,624 s each on 4 vCPUs (AMD EPYC).", "r²SCAN+rVV10 relaxation in our DFT code, 6 runs (97 to 103 atoms): 57 to 98 s each on 8 vCPUs (AMD EPYC).", "r²SCAN optical spectrum and HSE06 levels in our DFT code, 6 runs (97 to 103 atoms): 83 to 130 s each on 16 vCPUs (AMD EPYC)."]}